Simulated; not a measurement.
{"material": "amorphous SiO₂/largely crystalline HfO₂ with an oxide layer of 75% Ag and 25% Mg", "family": "dipole layers between amorphous silica and largely crystalline hafnia", "design": {"dopant": "Mg", "codopant": "Ag", "share": 75}, "added_cations_1e14_per_cm2": {"Ag": 5.44, "Mg": 1.81}, "method": "Learned potentials made this structure. NEP89 quenched the two films, and PET-MAD relaxed them, and then, with every mass set to 25 u, melted the middle of the stack at 5000 K, held it at 3200 K for 4.5 ps, cooled it to 1400 K in 9 ps and then to 100 K, and relaxed it. r²SCAN at 500 eV (PAW, Γ point, dipole correction) then relaxed it for up to 12 steps, towards 0.12 eV/Å. Atoms tagged 0 stayed where the potentials put them, and those tagged 2 moved as one body. The undoped stacks' and crystalline oxides' values were calculated beforehand in the DFT code, with the same PAW files. A threshold shift is the vacuum step of a blank, which is the same stack with a layer of HfO₂, less this stack's.", "check_against_measurements": "This method missed its check: for six elements, differences between mean shifts were 0.32 V off, where 0.25 was allowed and predicting no change gives 0.44. That supports a large change's direction, and not its size. The other quantities are unchecked. No measured shift was compared for Ag.", "limits": "There is no silicon channel, gate metal or fixed charge, and the layer was put at the interface by hand. The potentials have no explicit long-range electrostatics. PET-MAD's energies favour large dipoles more than r²SCAN's do, so it probably exaggerates differences between layers. The slab's free faces can set its gap. The melt's height is fixed by an assumed volume for each oxide, which the added thickness mostly repeats.", "note": "This is one small glass. Its step scatters from glass to glass by 0.6 to 1.2 V, depending on the layer, so only the mean of many is a prediction. A state's shares are as the DFT code divides it among the atoms, and another division would give other shares.", "zero_of_the_shifts": "The blank only adds HfO₂ to HfO₂, which should shift nothing, yet its vacuum step lies 0.26 ± 0.05 V from that of the stack with no layer, for an unknown cause. So the zero of these shifts is unsure by about that much, and those from the blank were mostly more negative than the measured ones.", "threshold_shift_of_all_cells_V": {"mean": -0.831, "standard_error": 0.078, "cells": 123, "mean_from_the_stack_with_no_layer": -0.569}, "r2SCAN": {"vacuum_step_hafnia_less_silica_eV": -2.041, "slab_gap_eV": 2.345, "highest_filled_state_shares": {"Si": 0.03, "O": 0.44, "Hf": 0.01, "Ag": 0.53, "Mg": 0.0}, "lowest_empty_state_shares": {"Si": 0.02, "O": 0.4, "Hf": 0.05, "Ag": 0.5, "Mg": 0.02}, "threshold_shift_V": 0.246, "largest_force_left_eV_per_angstrom": 0.111, "dopants": {"Ag": {"effective_coordination_number": 2.81, "oxygen_bond_angstrom": 2.264, "share_of_its_oxygens_on_Si": 0.6, "share_of_its_oxygens_on_Hf": 0.67}, "Mg": {"effective_coordination_number": 4.36, "oxygen_bond_angstrom": 2.058, "share_of_its_oxygens_on_Si": 0.67, "share_of_its_oxygens_on_Hf": 0.67}}, "Si_O_Si_bridges": 42, "oxygens_on_one_Si": 12, "O_O_bonds": 0}, "structure_from_the_learned_potentials": {"cell_angstrom": [10.5, 10.5, 28.0], "elements": "Si O O Si O O Si O O O O O O O O O O O Si Si O Si O O O O Si Si O O Si O O Si Si O Si O Si Si O O O O Si Si O O O O O O O Si Si O O O Si Si Si O O Si O O O Si O O O Si O O O O Hf O O O O Hf O O O O Hf O O O O O O Hf O Hf O O Hf O O O O Hf Hf Hf Hf Hf O Hf Hf Hf Hf O Hf Hf Hf O Hf O O O O Hf O Hf O O O O O O O O O O Hf O O Hf O Hf O O Ag Mg O O Ag Ag Ag Ag Mg O O O Ag", "tags": "0010011010001101100100001001101110110010011110000110110111001001011101011112112111121122221212222122122211212111212211221112211122121222112221121111111111111", "positions_angstrom": [[9.808, 4.388, 5.862], [6.827, 3.411, 7.656], [9.921, 6.682, 11.794], [0.954, 9.727, 6.31], [6.502, 7.398, 5.314], [4.91, 6.824, 9.726], [3.017, 4.501, 9.003], [2.878, 5.903, 8.218], [8.564, 7.451, 9.651], [0.759, 0.532, 5.324], [5.803, 4.938, 5.866], [9.678, 7.114, 7.318], [5.037, 6.044, 12.278], [4.457, 1.024, 11.41], [9.866, 4.404, 7.477], [3.039, 8.381, 8.973], [0.604, 3.758, 12.33], [4.779, 7.23, 7.151], [6.358, 0.833, 6.298], [8.863, 0.159, 11.126], [8.28, 4.0, 5.468], [10.03, 7.358, 5.755], [0.396, 3.266, 5.37], [7.738, 0.859, 7.197], [6.03, 4.61, 10.136], [0.888, 8.255, 5.629], [6.811, 3.658, 6.06], [10.036, 7.101, 10.242], [2.428, 9.847, 11.028], [4.859, 0.7, 7.014], [0.112, 4.263, 8.89], [2.336, 7.177, 11.303], [6.411, 2.438, 12.605], [3.263, 0.778, 7.448], [5.842, 3.471, 8.978], [3.396, 4.779, 10.579], [3.914, 7.117, 8.494], [10.159, 9.804, 7.332], [6.048, 1.466, 11.307], [6.037, 6.415, 6.509], [4.265, 3.652, 8.475], [10.116, 9.066, 15.149], [6.152, 2.124, 9.824], [1.64, 3.748, 8.741], [4.867, 5.593, 10.781], [0.844, 1.93, 6.175], [7.196, 6.24, 7.668], [6.655, 10.052, 5.317], [10.175, 5.834, 5.188], [1.83, 1.876, 11.041], [0.154, 5.706, 9.633], [2.39, 1.992, 6.738], [0.533, 8.324, 9.89], [3.014, 0.805, 10.64], [7.415, 8.677, 5.711], [9.771, 1.4, 11.753], [10.05, 3.181, 9.961], [3.243, 0.932, 9.049], [9.21, 0.554, 7.844], [8.287, 7.394, 8.086], [0.326, 2.527, 11.251], [6.299, 2.237, 5.453], [8.869, 8.301, 5.067], [2.118, 8.405, 10.327], [10.222, 1.77, 7.374], [7.973, 7.939, 16.745], [8.3, 2.47, 14.613], [6.74, 2.097, 14.208], [7.6, 8.695, 7.353], [9.078, 0.282, 9.473], [2.43, 9.941, 6.978], [7.668, 6.609, 15.827], [4.618, 4.529, 17.713], [7.24, 0.354, 11.365], [6.354, 5.412, 19.356], [6.235, 9.018, 22.922], [3.913, 3.092, 18.901], [8.247, 0.391, 17.043], [2.737, 9.02, 22.924], [9.622, 5.295, 19.318], [6.189, 6.06, 15.54], [9.527, 9.351, 17.074], [2.032, 2.697, 18.463], [4.481, 6.615, 20.92], [9.556, 7.944, 18.734], [5.847, 7.826, 18.576], [4.48, 2.617, 22.496], [9.733, 6.579, 22.881], [0.983, 9.34, 21.111], [2.733, 3.766, 22.933], [3.204, 7.865, 18.768], [6.231, 1.324, 22.867], [2.777, 5.048, 19.365], [2.734, 10.455, 21.39], [0.976, 1.369, 20.911], [6.235, 10.455, 21.394], [4.479, 1.364, 20.91], [0.974, 9.316, 17.851], [9.734, 10.459, 21.397], [9.735, 9.022, 22.928], [6.257, 0.089, 19.27], [4.484, 9.338, 21.105], [7.984, 1.368, 20.914], [4.485, 7.871, 22.5], [0.615, 4.284, 18.366], [7.876, 1.26, 18.814], [0.981, 2.617, 22.501], [9.87, 7.974, 13.476], [6.228, 3.766, 22.924], [0.955, 0.868, 18.612], [8.001, 6.642, 18.706], [1.131, 7.598, 18.877], [7.986, 7.871, 22.501], [0.08, 3.878, 16.452], [6.232, 5.206, 21.4], [2.732, 5.206, 21.406], [4.554, 9.516, 18.558], [8.088, 5.492, 17.002], [0.984, 7.873, 22.506], [9.731, 1.326, 22.871], [9.922, 2.51, 18.572], [4.468, 9.787, 16.675], [2.814, 0.078, 19.285], [9.733, 5.209, 21.407], [7.987, 6.617, 20.919], [9.272, 2.342, 16.473], [3.004, 1.3, 14.885], [7.55, 2.792, 17.565], [7.984, 4.091, 21.114], [7.987, 9.34, 21.108], [0.204, 0.912, 16.698], [2.734, 6.578, 22.877], [6.218, 0.618, 14.562], [2.729, 1.324, 22.862], [0.982, 4.093, 21.119], [6.236, 6.575, 22.871], [4.673, 1.065, 15.811], [9.625, 0.096, 19.268], [4.479, 4.088, 21.108], [7.982, 2.62, 22.501], [9.731, 3.768, 22.933], [4.554, 6.29, 18.807], [1.072, 6.158, 17.612], [0.979, 6.62, 20.923], [1.435, 10.328, 14.943], [6.334, 4.228, 16.704], [1.093, 6.924, 13.76], [5.761, 2.983, 15.199], [0.745, 5.521, 15.271], [9.151, 4.439, 13.629], [1.869, 2.664, 13.787], [3.383, 6.94, 13.454], [1.23, 5.732, 12.021], [9.317, 9.367, 12.029], [8.575, 6.713, 14.446], [4.678, 1.81, 17.7], [6.261, 4.867, 13.604]]}, "structure_after_r2SCAN": {"cell_angstrom": [10.5, 10.5, 28.0], "elements": "Si O O Si O O Si O O O O O O O O O O O Si Si O Si O O O O Si Si O O Si O O Si Si O Si O Si Si O O O O Si Si O O O O O O O Si Si O O O Si Si Si O O Si O O O Si O O O Si O O O O Hf O O O O Hf O O O O Hf O O O O O O Hf O Hf O O Hf O O O O Hf Hf Hf Hf Hf O Hf Hf Hf Hf O Hf Hf Hf O Hf O O O O Hf O Hf O O O O O O O O O O Hf O O Hf O Hf O O Ag Mg O O Ag Ag Ag Ag Mg O O O Ag", "tags": "0010011010001101100100001001101110110010011110000110110111001001011101011112112111121122221212222122122211212111212211221112211122121222112221121111111111111", "positions_angstrom": [[9.808, 4.388, 5.862], [6.827, 3.411, 7.656], [9.902, 6.661, 11.76], [0.954, 9.727, 6.31], [6.502, 7.398, 5.314], [4.925, 6.802, 9.702], [3.017, 4.5, 9.001], [2.878, 5.903, 8.218], [8.56, 7.449, 9.649], [0.759, 0.532, 5.324], [5.803, 4.938, 5.866], [9.678, 7.114, 7.318], [5.048, 6.094, 12.243], [4.419, 1.025, 11.39], [9.866, 4.404, 7.477], [3.054, 8.392, 8.971], [0.58, 3.808, 12.271], [4.779, 7.23, 7.151], [6.358, 0.833, 6.298], [8.827, 0.21, 11.092], [8.28, 4.0, 5.468], [10.03, 7.358, 5.755], [0.396, 3.266, 5.37], [7.738, 0.859, 7.197], [6.039, 4.581, 10.14], [0.888, 8.255, 5.629], [6.811, 3.658, 6.06], [10.038, 7.091, 10.212], [2.4, 9.85, 11.028], [4.859, 0.7, 7.014], [0.116, 4.262, 8.88], [2.369, 7.177, 11.277], [6.383, 2.511, 12.438], [3.263, 0.778, 7.448], [5.835, 3.465, 8.962], [3.407, 4.776, 10.574], [3.914, 7.117, 8.494], [10.159, 9.804, 7.332], [6.004, 1.459, 11.225], [6.037, 6.415, 6.509], [4.265, 3.652, 8.475], [10.051, 9.139, 15.009], [6.1, 2.074, 9.734], [1.642, 3.743, 8.743], [4.879, 5.584, 10.765], [0.844, 1.93, 6.175], [7.196, 6.24, 7.668], [6.655, 10.052, 5.317], [10.175, 5.834, 5.188], [1.784, 1.872, 11.022], [0.167, 5.712, 9.601], [2.39, 1.992, 6.738], [0.539, 8.315, 9.877], [2.973, 0.809, 10.629], [7.415, 8.677, 5.711], [9.716, 1.447, 11.751], [10.026, 3.188, 9.937], [3.218, 0.932, 9.045], [9.21, 0.554, 7.844], [8.287, 7.394, 8.086], [0.295, 2.548, 11.234], [6.299, 2.237, 5.453], [8.869, 8.301, 5.067], [2.12, 8.41, 10.313], [10.222, 1.77, 7.374], [7.864, 8.069, 16.585], [8.272, 2.599, 14.401], [6.722, 2.187, 14.022], [7.6, 8.695, 7.353], [9.076, 0.31, 9.461], [2.43, 9.941, 6.978], [7.501, 6.773, 15.638], [4.525, 4.572, 17.465], [7.201, 0.357, 11.314], [6.27, 5.493, 19.065], [6.151, 9.111, 22.638], [3.844, 3.145, 18.652], [8.187, 0.541, 16.779], [2.653, 9.114, 22.64], [9.543, 5.376, 19.042], [5.981, 6.273, 15.486], [9.431, 9.462, 16.892], [1.98, 2.768, 18.166], [4.398, 6.708, 20.635], [9.494, 8.031, 18.523], [5.754, 7.918, 18.353], [4.396, 2.711, 22.212], [9.649, 6.672, 22.597], [0.899, 9.433, 20.826], [2.649, 3.859, 22.649], [3.127, 7.953, 18.508], [6.147, 1.418, 22.582], [2.681, 5.116, 19.088], [2.65, 10.548, 21.106], [0.892, 1.463, 20.627], [6.151, 10.549, 21.11], [4.395, 1.458, 20.626], [0.903, 9.419, 17.595], [9.651, 10.552, 21.112], [9.651, 9.116, 22.644], [6.19, 0.176, 19.005], [4.4, 9.431, 20.821], [7.9, 1.462, 20.63], [4.401, 7.965, 22.216], [0.591, 4.386, 18.14], [7.792, 1.383, 18.539], [0.897, 2.71, 22.217], [9.8, 8.035, 13.369], [6.144, 3.859, 22.639], [0.891, 0.968, 18.333], [7.944, 6.727, 18.449], [1.062, 7.713, 18.625], [7.902, 7.965, 22.217], [0.076, 3.965, 16.227], [6.148, 5.299, 21.116], [2.648, 5.3, 21.122], [4.491, 9.599, 18.31], [8.021, 5.608, 16.722], [0.9, 7.967, 22.222], [9.648, 1.42, 22.587], [9.871, 2.612, 18.328], [4.417, 9.836, 16.424], [2.744, 0.172, 19.017], [9.65, 5.302, 21.123], [7.903, 6.711, 20.634], [9.235, 2.465, 16.237], [2.977, 1.363, 14.72], [7.498, 2.932, 17.335], [7.9, 4.185, 20.829], [7.904, 9.434, 20.824], [0.152, 1.032, 16.435], [2.65, 6.672, 22.593], [6.226, 0.699, 14.377], [2.645, 1.417, 22.577], [0.899, 4.186, 20.834], [6.153, 6.669, 22.587], [4.658, 1.121, 15.599], [9.539, 0.188, 18.979], [4.395, 4.182, 20.824], [7.898, 2.713, 22.216], [9.647, 3.862, 22.649], [4.47, 6.38, 18.495], [1.002, 6.262, 17.381], [0.896, 6.713, 20.639], [1.417, 10.349, 14.717], [6.273, 4.336, 16.523], [1.072, 7.076, 13.67], [5.735, 3.073, 15.005], [0.694, 5.583, 15.044], [9.035, 4.596, 13.376], [1.812, 2.808, 13.783], [3.444, 7.176, 13.411], [1.242, 5.775, 12.024], [9.297, 9.402, 11.944], [8.369, 6.88, 14.246], [4.653, 1.864, 17.482], [6.209, 4.95, 13.584]]}, "run_times": ["melt and quench of 2 cells with the learned potential PET-MAD, 64 runs (157 atoms): 2,581 to 6,597 s each on 4 vCPUs (AMD EPYC, Intel Xeon).", "r²SCAN relaxation, 125 runs (157 atoms): 120 to 1,118 s each on 16 vCPUs (AMD EPYC, Intel Xeon).", "HSE06 single point, 4 runs (157 atoms): 373 to 488 s each on 16 vCPUs (AMD EPYC)."]}